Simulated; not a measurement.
{"formula": "K2O", "space_group": "Fm-3m", "property": "lattice thermal conductivity", "of": {"temperature_K": 300}, "method": {"name": "the phonons' Boltzmann equation with three-phonon, four-phonon and isotope scattering, and wave-like tunnelling between branches, on forces from r²SCAN", "program": "The DFT code, phono3py 4.13 and FourPhonon 1.3, with our own scripts for the force constants", "known_error": "In our test of r²SCAN near 300 K on 7 crystals with such strongly damped phonons, it was typically a factor of 1.4 from the measured value, and mostly too low."}, "notes": ["The conductivity is a mean over directions, for the perfect lattice as it is at 0 K, whether or not that survives to this temperature.", "The force constants were fitted to the forces in 70 randomly displaced supercells, with Born charges found by perturbation theory with r²SCAN.", "The strongest bonds set the cubic forces' share, which says little of a loosely held atom.", "The carriers' medians are weighted by the heat that each mode carries, and that of the free path needn't be the product of the other two. These medians follow whichever modes still carry the heat, so more scattering can raise them.", "Branches are counted from the lowest at each wavevector.", "The phonons' mesh has 4,913 wavevectors, and a listed mode's share of the heat is that of all its equivalent wavevectors together. The modes nearest Γ also stand for the longer waves that the mesh misses, so their shares, and those of the lowest frequencies, depend on the mesh. The four-phonon rates are sampled at random, so the lifetime and share of a mode that is scattered mostly that way can be far off.", "Tunnelling between branches is in the conductivity, and is left out of the shares of the heat and of the medians.", "Wavevectors q are in the reciprocal axes of the conventional cell.", "The remaining notes are on the crystal's structure and ground state.", "The gap in r²SCAN is typically 20 to 30% too narrow, by our tests."], "caution": "Some of these results are doubtful; see the notes after them.", "values": {"conductivity_W_per_m_K": 3.9, "isotopically_pure_conductivity_W_per_m_K": 3.9, "conductivity_in_100_nm_grains_W_per_m_K": 3.3, "frequency_below_which_heat_is_carried_in_100_nm_grains_cm-1": {"50%": 83, "90%": 162}, "percent_of_heat_by_the_lowest_three_branches_in_100_nm_grains": 81, "lattice_thermal_diffusivity_mm2_per_s": 2.1, "isochoric_heat_capacity_MJ_per_m3_K": 1.82, "heat_carriers": {"median_free_path_nm": 10, "median_speed_km_per_s": 2.9, "median_lifetime_ps": 3.2, "percent_of_heat_capacity_that_carries_half_the_heat": 3.4}, "frequency_below_which_heat_is_carried_cm-1": {"50%": 75, "90%": 157}, "percent_of_heat_by_frequency_cm-1": {"0 to 20": 6, "20 to 40": 17, "40 to 60": 15, "60 to 80": 14, "80 to 100": 17, "100 to 120": 11, "120 to 140": 5, "140 to 160": 5, "160 to 180": 4, "over 180": 5}, "percent_of_heat_by_branch": {"1": 19, "2": 35, "3": 30, "4": 6, "5": 4, "6": 4, "7 to 9": 3}, "modes_that_carry_the_most_heat": [{"branch": 3, "at": "q = (1/17, 1/17, 1/17)", "equivalent_wavevectors": 8, "frequency_cm-1": 23, "speed_km_per_s": 4.3, "lifetime_ps": 32, "percent_of_heat": 3.1}, {"branch": 3, "at": "q = (3/17, 1/17, 1/17)", "equivalent_wavevectors": 24, "frequency_cm-1": 50, "speed_km_per_s": 5.0, "lifetime_ps": 8.9, "percent_of_heat": 2.4}, {"branch": 1, "at": "q = (1/17, 1/17, 1/17)", "equivalent_wavevectors": 8, "frequency_cm-1": 16, "speed_km_per_s": 2.9, "lifetime_ps": 51, "percent_of_heat": 2.3}, {"branch": 2, "at": "q = (1/17, 1/17, 1/17)", "equivalent_wavevectors": 8, "frequency_cm-1": 16, "speed_km_per_s": 2.9, "lifetime_ps": 51, "percent_of_heat": 2.3}, {"branch": 3, "at": "q = (2/17, 0, 0)", "equivalent_wavevectors": 6, "frequency_cm-1": 32, "speed_km_per_s": 5.2, "lifetime_ps": 22, "percent_of_heat": 2.2}, {"branch": 2, "at": "q = (5/17, 3/17, 1/17)", "equivalent_wavevectors": 48, "frequency_cm-1": 53, "speed_km_per_s": 3.5, "lifetime_ps": 7.5, "percent_of_heat": 1.7}, {"branch": 2, "at": "q = (3/17, 1/17, 1/17)", "equivalent_wavevectors": 24, "frequency_cm-1": 26, "speed_km_per_s": 3.1, "lifetime_ps": 14, "percent_of_heat": 1.5}, {"branch": 2, "at": "q = (3/17, 3/17, 1/17)", "equivalent_wavevectors": 24, "frequency_cm-1": 43, "speed_km_per_s": 3.2, "lifetime_ps": 15, "percent_of_heat": 1.4}], "heat_capacity_weighted_anharmonic_linewidth_percent_of_frequency": 7.4, "cubic_forces_at_classical_thermal_displacements_percent_of_harmonic": 24, "four_phonon_percent_of_heat_carrying_phonons_scattering": 15, "tunnelling_percent_of_conductivity": 7}, "structure": {"cell": {"a": 6.363}, "sites": [["K", "8c", 0.25, 0.25, 0.25], ["O", "4a", 0, 0, 0]], "relaxed_in": "r²SCAN", "starting_structure": "a measured one from the Crystallography Open Database"}, "ground_state": {"method": "r²SCAN", "program": "dft", "energy_above_hull_meV_per_atom": 0, "magnetic_order": "none"}, "notes_on_the_results": {"notes": ["The conductivity would be 17% higher without four-phonon scattering, and unchanged in the relaxation-time approximation.", "Our own correction for the longest sound waves, which phono3py's mesh samples poorly, gives 5% of the conductivity.", "The grains' walls are taken to scatter every phonon. The conductivity in grains includes 0.28 W/(m K) of tunnelling, which was calculated again with the walls' scattering added to the modes' widths.", "Tunnelling isn't calculated again for the mean values without four-phonon scattering and with one isotope of each element, but is held at 0.29 W/(m K).", "By the fitted force constants, the lowest optical mode at Γ is 157 cm⁻¹, with 100% of its kinetic energy on K; and the lowest mode of the waves that double the cell, at X, is 62 cm⁻¹, moving the atoms mostly along the wavevector, with 100% of its kinetic energy on K. A mode can be low because its atoms are heavy, so these shares needn't show which atom is held most loosely.", "At 300 K its phonons are strongly damped. Heat then also shifts their frequencies, which is left out, and can change the value by a third or more.", "A separate calculation of its harmonic spectrum, by frozen waves, found no imaginary mode at its own wavevectors."]}, "run_times": {"this_property": ["Drawing of randomly displaced supercells: 1 s on 4 vCPUs (Intel Xeon).", "r²SCAN single point, 73 runs: from 4 s (18 atoms, 6 k-points) to 35 s (30 atoms, 12 k-points) on 4 vCPUs, summing to 13 min.", "r²SCAN single point (30 atoms, 2×2×2 k-mesh): 7 s on 16 vCPUs (AMD EPYC).", "r²SCAN DFPT permittivity and Born charges with their ground state (3 atoms, 6×6×6 k-mesh, further k-points of its own for the field's response): 6 s on 4 vCPUs (Intel Xeon Platinum 8175M).", "phono3py and FourPhonon, phonon Boltzmann transport with three-phonon scattering and randomly sampled four-phonon processes, after a fit of force constants to given forces (3 atoms, 4,913 three-phonon q-points): 93 s on 16 vCPUs (AMD EPYC).", "Together these used 80 vCPU-minutes."]}}